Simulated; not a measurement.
{"material": "amorphous Ge₁₂Sn₁₁Te₃₉Se₃₈", "nominal_atomic_percent": {"Ge": 12.0, "Se": 38.0, "Sn": 11.0, "Te": 39.0}, "how_its_cells_were_made": "A learned potential (a NEP) cooled 6 melts of about 100 atoms (starting temperature 1200 K) at 0.7 K/ps, under 0.3 GPa, and another, PET-MAD, annealed them. VASP, in r²SCAN+rVV10 without spin, then relaxed each glass's atoms and volume at 0 K. The melts were cooled under a load, which was chosen to bring six trial glasses near their measured densities. So fast a quench leaves more disorder than a real glass has, and the composition may really crystallise or unmix.", "cell": "Number 5 of 6. One cell's values scatter about the glass's.", "atoms_in_the_cell": {"Ge": 12, "Se": 38, "Sn": 11, "Te": 39}, "structure": {"method": "A learned potential's quench, last relaxed in r²SCAN+rVV10 by our DFT code.", "cubic_cell_side_angstrom": 14.826, "positions_angstrom": {"Ge": [[7.59, 5.06, 6.8], [13.0, 2.01, 7.93], [7.96, 12.62, 3.61], [4.45, 12.32, 13.57], [10.41, 6.46, 11.59], [12.65, 12.7, 1.04], [11.19, 12.93, 12.44], [7.95, 0.64, 2.27], [4.14, 2.0, 10.4], [12.59, 4.89, 9.14], [14.62, 8.07, 9.76], [4.33, 9.07, 0.59]], "Se": [[0.48, 9.54, 11.62], [2.03, 8.74, 14.81], [1.99, 5.37, 6.43], [14.5, 11.52, 0.21], [6.01, 13.92, 12.8], [14.78, 14.15, 11.54], [6.46, 13.54, 1.95], [12.99, 9.26, 8.54], [12.18, 7.93, 12.26], [8.52, 1.55, 0.19], [8.4, 9.99, 7.54], [10.36, 4.59, 2.2], [7.12, 2.04, 3.96], [2.68, 3.8, 9.87], [9.47, 14.37, 11.6], [11.07, 11.16, 1.76], [13.86, 2.5, 13.34], [11.54, 0.31, 7.13], [10.7, 6.34, 9.19], [2.92, 1.25, 12.42], [12.28, 2.75, 10.14], [3.69, 3.91, 3.49], [9.77, 14.11, 3.03], [5.46, 4.08, 6.52], [8.24, 10.27, 3.44], [5.29, 6.9, 0.86], [13.1, 4.22, 6.91], [2.67, 12.24, 12.01], [1.83, 4.63, 14.76], [1.89, 8.17, 8.63], [9.89, 10.97, 12.87], [5.74, 10.34, 14.01], [11.85, 14.29, 14.27], [5.02, 1.75, 0.84], [8.8, 7.84, 14.56], [14.42, 5.75, 10.39], [3.18, 13.21, 0.52], [4.97, 10.53, 9.62]], "Sn": [[0.59, 2.18, 11.03], [0.9, 13.52, 13.93], [3.0, 5.94, 1.83], [3.8, 3.2, 13.94], [9.89, 9.8, 5.42], [7.5, 12.58, 10.74], [8.64, 4.95, 0.12], [8.4, 13.72, 14.29], [11.17, 9.21, 14.59], [2.37, 10.63, 9.74], [6.21, 3.85, 2.21]], "Te": [[0.68, 9.75, 6.18], [11.14, 9.9, 10.41], [9.82, 11.84, 8.53], [2.94, 1.48, 2.75], [7.5, 6.15, 9.23], [4.99, 8.84, 7.67], [12.4, 3.58, 1.17], [1.18, 12.24, 7.78], [9.02, 3.12, 7.69], [12.98, 14.51, 2.95], [4.55, 9.65, 3.16], [2.35, 7.9, 12.42], [8.2, 7.81, 12.04], [6.95, 0.1, 9.05], [7.31, 13.58, 5.92], [1.91, 7.94, 3.64], [14.49, 6.08, 3.69], [4.82, 6.64, 9.35], [4.3, 6.18, 5.52], [13.12, 12.16, 10.84], [13.93, 10.87, 4.13], [0.52, 1.4, 0.22], [2.03, 2.95, 7.11], [0.37, 13.78, 4.42], [13.62, 7.34, 6.02], [13.45, 5.78, 14.66], [10.25, 4.14, 12.67], [9.8, 1.46, 5.59], [6.57, 2.56, 11.11], [5.6, 4.79, 12.58], [4.94, 12.09, 6.26], [0.34, 0.63, 8.44], [11.9, 11.69, 5.93], [10.58, 7.13, 5.04], [0.74, 1.88, 4.66], [4.22, 0.02, 8.72], [7.9, 6.37, 4.58], [12.94, 7.79, 1.62], [3.58, 12.19, 3.89]]}}, "density": {"method": "The volume that VASP's r²SCAN+rVV10 gave after the learned potential's quench.", "known_error": "It was about 4% under the measured density in 32 chalcogenide glasses and films.", "g_per_cm3": 5.17}, "thermal_conductivity": {"method": "Calculated by the harmonic theory of Allen and Feldman, in r²SCAN+rVV10 without spin, by our plane-wave PAW DFT code. That relaxed the cell's atoms again at its volume, to 0.003 eV/Å, and found its force constants by perturbation theory, at 300 eV and Γ. They were interpolated to 4×4×4 wavevectors. The long-ranged forces of the Born charges are left out in this cell, where the filled and empty levels at that k-point, which may be a defect's, lie within 0.5 eV, and the levels there are smeared by 0.05 eV. A mode's diffusivity sums its couplings to the others by the heat flux, and we gave that sum's delta function a Gaussian's standard deviation of 0.31 meV, which is four spacings of the lower half of the modes. The modes have Bose–Einstein statistics, and the structure is frozen at every temperature. Anharmonicity, the long free paths of sound waves, any electrons' heat and a film's interfaces are left out.", "known_error": "It usually reads low, and it failed its check on changes. For about 35 chalcogenide glasses and films at room temperature, it gave a median of about 0.75 of the measured value, and 0.6 to 1.15 for eight in ten. Most bulk selenides read about 0.7, as did Ge₂Sb₂Te₅, the best-measured film, while one laboratory's films and two Te-rich glasses mostly read high. It followed the changes among bulk Ge–Ga–Se glasses, but among like tellurides it did worse than assuming none. Other temperatures are unchecked, and many such glasses soften or crystallise below 600 K.", "cautions": ["Some of these results are doubtful; see the notes after them."], "at_300_k_w_per_m_k": 0.143, "along_x_y_and_z_at_300_k_w_per_m_k": [0.147, 0.133, 0.148], "by_temperature_w_per_m_k": {"100 K": 0.134, "150 K": 0.139, "200 K": 0.141, "250 K": 0.142, "300 K": 0.143, "400 K": 0.143, "500 K": 0.144, "600 K": 0.144}, "notes_on_the_results": {"cautions": ["In this cell, some interpolated modes away from Γ are imaginary, and are left out."]}}, "run_times": ["r²SCAN+rVV10 relaxation, perturbation theory and Allen–Feldman sums in our DFT code (100 atoms): 2,724 s on 16 vCPUs (AMD EPYC)."]}